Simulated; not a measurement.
{"formula": "Mg(BH4)2", "space_group": "P4_2nm", "property": "electronic permittivity and Born charges", "method": {"name": "HSE06 perturbation theory, with the ions held, on the structure from r²SCAN", "program": "dft", "known_error": "In our tests of HSE06 on 19 crystals without moments, the electronic permittivity was typically 2% from the measured one, and at worst 35% too low."}, "notes": ["The indices and the reflectance, at normal incidence, hold well below the gap and above the vibrations, and the polarisability is by Clausius and Mossotti's relation. A single permittivity is a mean over directions, and the single index and the reflectance follow from the mean electronic permittivity. The principal indices are listed lowest first, and the birefringence is their spread.", "Tensors have x along a and y in the plane of a and b, and a Born tensor is that of the atom at its site's listed position, with a row for each direction of the field. An element's sites are numbered in the structure's order.", "The remaining notes are on the crystal's structure and ground state.", "The gap in r²SCAN is typically 20 to 30% too narrow, by our tests."], "caution": "Some of these results are doubtful; see the notes after them.", "structure": {"cell": {"a": 5.79, "c": 5.61}, "sites": [["Mg", "2a", 0, 0, 0], ["B", "4c", 0.2358, 0.2358, 0.2617], ["H", "4c", 0.2253, 0.2253, 0.4759], ["H", "4c", 0.3751, 0.3751, 0.185], ["H", "8d", 0.0476, 0.2986, 0.1888]], "relaxed_in": "r²SCAN", "starting_structure": "a calculated one from the Materials Project"}, "values": {"electronic_permittivity": 2.59, "refractive_index": 1.61, "principal_refractive_indices": [1.6, 1.613, 1.613], "birefringence": 0.014, "reflectance_below_the_gap": 0.054, "electronic_polarisability_Å3_per_formula_unit": 7.77, "electronic_permittivity_tensor": [[2.6, 0, 0], [0, 2.6, 0], [0, 0, 2.56]], "born_charges_e": [{"site": "Mg", "mean": 2.02, "tensor": [[2.03, 0.03, 0], [0.03, 2.03, 0], [0, 0, 2.0]]}, {"site": "B", "mean": 0.08, "tensor": [[0.1, 0.02, -0.02], [0.02, 0.1, -0.02], [0, 0, 0.06]]}, {"site": "H1", "mean": -0.27, "tensor": [[-0.15, -0.07, -0.11], [-0.07, -0.15, -0.11], [-0.05, -0.05, -0.5]]}, {"site": "H2", "mean": -0.28, "tensor": [[-0.35, -0.27, 0], [-0.27, -0.35, 0], [-0.04, -0.04, -0.16]]}, {"site": "H3", "mean": -0.27, "tensor": [[-0.45, 0, -0.17], [-0.05, -0.16, -0.06], [-0.2, -0.04, -0.2]]}]}, "ground_state": {"method": "r²SCAN", "program": "dft", "energy_above_hull_meV_per_atom": 31, "magnetic_order": "none"}, "notes_on_the_results": {"notes": ["The structure's stability wasn't tested in HSE06. In r²SCAN a vibration at Γ is imaginary, at 197i cm⁻¹.", "The remaining notes are on the crystal's structure and ground state.", "The crystal lies 31 meV per atom above another structure of this formula, one from the Materials Project in space group I-4m2."]}, "run_times": {"this_property": ["HSE06 single point (22 atoms, 3×3×3 k-mesh): 13 s on 16 vCPUs (AMD EPYC).", "HSE06 DFPT permittivity and Born charges with their ground state (22 atoms, 3×3×3 k-mesh, further k-points of its own for the field's response): 23 s on 16 vCPUs (AMD EPYC).", "Together these used 9.6 vCPU-minutes."]}}